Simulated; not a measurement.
{"formula": "Y3AuTe2", "space_group": "Fddd", "property": "orbital make-up of the electronic states", "method": {"name": "r²SCAN+rVV10, with Löwdin's projections of the states", "program": "our DFT code", "known_error": "In our tests on 61 crystals, our DFT code and VASP agreed within 0.05 eV on a centre and 1 point on a share nine times in ten, but another choice of orbitals often changes a share by 10 to 60% of itself, and typically moves a centre by 0.1 eV, or by 0.3 for an early metal's d and 0.7 for a metal's p."}, "notes": ["Our DFT code projects the states on free atoms' orbitals, made orthogonal by Löwdin's method, and our own script averages over energy, so counts and shares are approximate.", "A shell's centre is the mean energy of the middle 80% of its filled states, over all its element's atoms, and its marks are the means around their 10% and 90% points. Its count includes its share of the bonds, so a formally empty shell has one too.", "Energies are from the Fermi level, and states are counted down to −12 eV, or −17 for Y 4d, Te 5s and Te 5p. A shell may have gaps between its marks, so its centre is a mean and needn't be a level. Weight in a distant band can pull a mark far out, and the centre too.", "Densities of states are of both spins, and are converged to about 5%, except beside narrow peaks and in dips. Those at the Fermi level are averaged over about 0.1 eV, so beside a steep edge they take in its tail.", "The rest of the states lies in shells that aren't named, such as most elements' outer s, or in no orbital, as between the atoms. Most metals' empty p shells aren't projected on, so their neighbours' counts and shares take in part of that weight.", "The d shell of Y is wide enough to take in part of the neighbours' states, so its weight in the filled states and at the Fermi level can be too high.", "These states are calculated without spin–orbit coupling, which would split Au 5d and Te 5p."], "values": {"filled_shells": {"Y 4d": {"electrons_per_atom": 2.1, "centre_eV": -2.68, "lower_mark_eV": null, "upper_mark_eV": -0.2}, "Au 5d": {"electrons_per_atom": 9.5, "centre_eV": -5.28, "lower_mark_eV": -5.5, "upper_mark_eV": -4.8}, "Te 5s": {"electrons_per_atom": 1.6, "centre_eV": -12.33, "lower_mark_eV": -12.7, "upper_mark_eV": -11.7}, "Te 5p": {"electrons_per_atom": 4.6, "centre_eV": -3.94, "lower_mark_eV": -5.3, "upper_mark_eV": -3.0}}, "states_at_the_fermi_level_per_eV_per_atom": 0.7, "mean_states_per_eV_per_atom_in_ranges_from_the_fermi_level": {"−1.5 to 0 eV": 0.45, "−0.3 to 0 eV": 0.66, "0 to 0.3 eV": 0.74, "0 to 1.5 eV": 0.5}, "shares_at_the_fermi_level_percent": {"Y 4d": 77, "Te 5p": 4, "Au 5d": 2, "the rest": 17}, "states_at_the_fermi_level_per_eV_per_atom_of_its_element": {"Y 4d": 1.07, "Au 5d": 0.069, "Te 5s": 0.007, "Te 5p": 0.088}}, "structure": {"origin_choice": 2, "cell": {"a": 8.725, "b": 12.165, "c": 25.472}, "sites": [["Y", "16e", 0.3528, 0.125, 0.125], ["Y", "32h", 0.1137, 0.3644, 0.2125], ["Au", "16g", 0.125, 0.125, 0.0415], ["Te", "16g", 0.125, 0.125, 0.3785], ["Te", "16g", 0.125, 0.125, 0.545]], "relaxed_in": "r²SCAN+rVV10", "starting_structure": "a calculated one from the Alexandria database"}, "ground_state": {"method": "r²SCAN+rVV10", "program": "our DFT code", "energy_above_hull_meV_per_atom": 45, "magnetic_order": "none"}, "notes_on_the_results": {"notes": ["Part of Y 4d lies far down, among the s bands, which pull its lower mark down to −7.2 eV, so that isn't given as a value.", "Within 1.5 eV of the Fermi level the density of states, per eV and atom and averaged over about 0.1 eV, is highest (0.75) at +0.10 eV. It stays above half of that from −1.03 to +0.47 eV. Unaveraged, it is under 0.002, as in a gap or a very light band, from about −2.63 to −1.28 eV."]}, "run_times": {"this_property": ["Our DFT code, r²SCAN+rVV10 single point with density of states (24 atoms, 5×5×5 k-mesh, 10×10×10 k-mesh for the density of states): 4.5 min on 16 vCPUs (Intel Xeon)."]}}